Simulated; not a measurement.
{"formula": "InBO3", "space_group": "R-3c", "property": "point defect", "of": {"defect": "Be on B's site"}, "method": {"name": "r²SCAN supercell at one k-point, searched from several starting structures in PBEsol, corrected for its size, and set against HSE06's band edges", "program": "VASP 6.6.1, with our DFT code for the band edges and the permittivity, and pydefect 0.10.1 for the correction", "known_error": "Twenty-four acceptors' levels were 0.26 eV from measured ones on average, and mostly too deep, and localised holes were up to 0.8 eV too deep; formation energies were 0.5 eV off for Schottky and Frenkel pairs, nearly all in halides, and a like calculation of neutral oxygen vacancies was 0.8 eV off."}, "notes": ["Charges from +1 to −1 were calculated, in a supercell of 80 atoms whose images lie 9.7 Å apart. There, at one mean-value k-point, away from Γ, VASP relaxed seven defect structures with PBEsol, and then, with r²SCAN, the best at each charge that the defect held. A relaxation stops, often at its first step in the second functional, once it is predicted to gain under 4 meV more in the first or 8 meV in the second, and that gain is counted. One that runs out of steps may have up to 50 meV left. The size correction (after Kumagai and Oba) uses a static permittivity of 9.3 to 9.5 by axis.", "The remaining notes are on the crystal's structure and ground state.", "The gap in r²SCAN is typically 20 to 30% too narrow, by our tests."], "caution": "Some of these results are doubtful; see the notes after them.", "structure": {"cell": {"a": 4.841, "c": 15.511}, "sites": [["In", "6b", 0, 0, 0], ["B", "6a", 0, 0, 0.25], ["O", "18e", 0.2844, 0, 0.25]], "relaxed_in": "r²SCAN", "starting_structure": "a measured one from the Crystallography Open Database"}, "values": {"host_band_gap_eV": 4.7, "stable_charges": [0, -1], "further_charges_may_be_stable": true, "transition_levels": [{"charges": "0/-1", "above_valence_band_eV": 1.63, "below_conduction_band_eV": 3.07, "kind": "hole localised at the defect"}], "formation_energy_with_fermi_level_at_valence_band_top_eV": {"+1": 2.66, "0": 2.13, "-1": 3.76}, "formation_energy_with_fermi_level_in_mid_gap_eV": 1.41, "growth_for_these_energies": {"favours_the_defect": "most", "chemical_potentials_from_elements_at_0_K_eV": {"Be": -4.86, "B": -5.16}, "in_equilibrium_with": ["O₂ gas at 1000 K and 1 bar", "solid In₂O₃ from the Materials Project", "solid BeO from the Materials Project"]}, "unpaired_electrons": {"0": 1, "-1": 0}, "capture_of_a_carrier": {"charge_before": 0, "captures": "electron", "zero_phonon_line_eV": 3.07, "relaxation_energy_eV": 1.12, "mean_phonon_energy_meV": 70, "huang_rhys_factor": 16.0, "classical_barrier_to_nonradiative_capture_eV": 0.85, "emission_peak_if_radiative_eV": 1.95, "emission_width_at_300_K_eV": 0.7}}, "ground_state": {"method": "r²SCAN", "program": "our DFT code", "energy_above_hull_meV_per_atom": 0, "magnetic_order": "none"}, "notes_on_the_results": {"notes": ["Aligned by the mean electrostatic potential, HSE06's valence-band top lies 0.83 eV below r²SCAN's, and its conduction-band bottom 0.26 eV above r²SCAN's, whose gap is 3.61 eV with the supercell's settings. Unless it is said below, a deep level stays put while those edges move, so its depth changes by that edge's shift.", "At the level (0/−1) the hole is localised on a single O (one with 1 Be and 2 In neighbours). Its energy is taken from the orbital that it empties, in the distorted cell with that orbital filled, since r²SCAN would spread it out, and moves with the valence-band top from r²SCAN to HSE06. It isn't known whether the defect can turn positive, since no starting structure put a second hole into the first one's distortion.", "At a charge of −1, it has 3 O at 1.52 Å, where B had 3 O at 1.38 Å. At a charge of 0 the defect has the localised hole. 79% of its orbital is on one O. The O's bond to Be, of 1.51 Å, lengthens by 0.07 Å, and its 2 bonds to In, of 2.07 Å, lengthen by 0.14 Å.", "At a charge of +1 it or the atoms near it can rearrange, but the best such structure that was found misses being stable by 0.53 eV where it comes nearest: it has 3 O at 1.40 to 1.52 Å, where B had 3 O at 1.38 Å, and lies 0.4 Å off the site.", "At a charge of 0 the defect can capture an electron from the conduction-band bottom, which frees 3.07 eV. The atoms then move, by 2.5 amu^½ Å in mass-weighted distance, and give 1.12 eV to phonons, so the emission peaks at 1.95 eV. Of that relaxation, 0.39 eV is the correction for the cell's size, mostly for the ions' polarisation beyond it. The motion and its forces are only those within the cell. By the forces that set off that motion, the phonons' mean energy is 70 meV, and so the Huang–Rhys factor is 16. That makes the band 0.66 eV wide at half its height in the cold, and 0.70 eV at 300 K. The two states' parabolas cross 0.85 eV up, which is the classical barrier to capture without light. Any error in HSE06's gap passes into these energies. Stiff modes rule the phonons' mean energy, so the Huang–Rhys factor is a lower bound. In our tests in GaN, this method's emission peaks were 0.15 to 0.9 eV too low.", "By this method a hole also traps itself in the perfect crystal, by 0.49 eV, so no more than the rest of its depth binds it to the defect.", "O₂ is taken as no richer than at 1000 K and 1 bar, and all else is at 0 K. With the Fermi level less than 0.94 eV below the conduction-band bottom its energy is below zero, so it would form until it had pushed the Fermi level back.", "Only the nearest neighbours are listed, so longer bonds may be left out. HSE06 often makes so wide a gap too narrow, by a few tenths of an eV or, in the widest, by over 2 eV, so levels may lie further from one edge or both than is given, and one just inside the true gap may be missed. The edges' error also passes into the formation energies of charged states, and of those with a shallow or localised carrier."]}, "run_times": {"this_property": ["Our DFT code, r²SCAN single point (10 atoms, 108 k-points): 4 s on 4 vCPUs (AMD EPYC 9R45).", "Our DFT code, HSE06 single point (10 atoms, 4×4×4 k-mesh): 5 s on 16 vCPUs (AMD EPYC).", "Our DFT code, r²SCAN single point with band energies (10 atoms, 196 k-points, bands at 4 k-points): 6 s on 4 vCPUs (Intel Xeon 6975P-C).", "Our DFT code, r²SCAN DFPT Γ-point phonons, permittivity and Born charges with their ground state (10 atoms, 108 k-points, further k-points of its own for the field's response): 21 s on 4 vCPUs (Intel Xeon 6975P-C).", "pydefect, finite-size charge corrections, 11 runs: 2 to 4 s each on 4 vCPUs, summing to 29 s.", "Its runs, timed or not, include those on the perfect crystal, and any on an element, but not those behind its hull of competing phases."]}}